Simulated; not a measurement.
{"formula": "SrCrP2O7", "space_group": "P2_1/c", "property": "magnetic ordering temperature, exchange couplings and magnons", "method": {"name": "r²SCAN+U (U = 1 eV on Cr) fit to collinear orders' energies, with a classical Monte Carlo", "program": "The DFT code and UppASD 6.0.2", "known_error": "On oxides and fluorides with a U it was mostly too low, and came within a quarter of the measured ordering temperature for 7 of 9 in our first test but only 1 of 11 in a second, where it gave 0.1 to 2 times the measured one, and it was far too high for a ferromagnetic iodide."}, "notes": ["The couplings are from the energies of collinear orders, with the relaxed crystal held. 14 runs were made, in cells of up to 88 atoms. The k-meshes have 12 to 24 points.", "The magnons are from linear spin-wave theory without anisotropy.", "The Curie–Weiss temperature is much rougher than an ordering temperature, and can have the wrong sign where couplings compete.", "A coupling's neighbours are the number of such pairs that an atom of its first site has, on average.", "With the same couplings, quantum spins S would have mean-field and Curie–Weiss temperatures (S + 1)/S times as large as these classical ones.", "With a U the couplings and magnons may still be too strong. Classical spins order too low, which can hide that in the temperature.", "The remaining notes are on the crystal's structure and ground state.", "In our tests on oxides, the gap in r²SCAN with a U missed measured ones by 0.5 eV on average, and was about as often too wide as too narrow.", "r²SCAN+U can choose the wrong magnetic order, or give one to a crystal that really has none."], "caution": "Some of these results are doubtful; see the notes after them.", "values": {"neel_temperature_K": null, "mean_field_temperature_K": 13, "curie_weiss_temperature_K": -10, "model_keeps_the_order": true, "magnon_bandwidth_meV": 2.1, "fastest_magnon_speed_km_per_s": 1.2, "slowest_magnon_speed_km_per_s": 0.1, "mean_spins_with_what_they_induce_μB": {"Cr": 4.0}, "chief_couplings": [{"pair": "Cr–Cr", "distance_Å": 4.33, "neighbours": 1, "spins": "parallel", "J_meV": -0.16}, {"pair": "Cr–Cr", "distance_Å": 4.84, "neighbours": 1, "spins": "opposed", "J_meV": -0.22}, {"pair": "Cr–Cr", "distance_Å": 5.44, "neighbours": 2, "spins": "opposed", "J_meV": -1.44}, {"pair": "Cr–Cr", "distance_Å": 5.44, "neighbours": 2, "spins": "parallel", "J_meV": 0.27}, {"pair": "Cr–Cr", "distance_Å": 7.04, "neighbours": 2, "spins": "opposed", "J_meV": 0.01}]}, "structure": {"cell": {"a": 5.441, "b": 8.302, "c": 13.639, "beta": 113.18}, "sites": [["Sr", "4e", 0.0081, 0.1574, 0.2215], ["Cr", "4e", 0.3206, 0.6448, 0.6108], ["P", "4e", 0.3285, 0.1973, 0.0141], ["P", "4e", 0.4072, 0.0389, 0.6612], ["O", "4e", 0.1244, 0.1815, 0.9013], ["O", "4e", 0.1842, 0.0616, 0.6995], ["O", "4e", 0.2577, 0.099, 0.0948], ["O", "4e", 0.3149, 0.1165, 0.5448], ["O", "4e", 0.3337, 0.6237, 0.7663], ["O", "4e", 0.3822, 0.6645, 0.472], ["O", "4e", 0.4748, 0.6351, 0.1498]], "relaxed_in": "r²SCAN+U (U = 1 eV on Cr)", "starting_structure": "a measured one from the Crystallography Open Database"}, "ground_state": {"method": "r²SCAN+U", "program": "dft", "energy_above_hull_meV_per_atom": 0, "magnetic_order": "antiferromagnetic"}, "notes_on_the_results": {"notes": ["Some of its fitted couplings may be false, so none of these values can be relied on.", "They are fitted to E = −Σ J e·e over pairs of unit vectors, so a positive J favours parallel spins. There are 7 couplings, out to 7.1 Å, which take in those of longer bonds. Of the couplings, 2 are too small to tell from none, and taken as none. The fit misses the energies by 0.01 meV per spin, where those energies span 3.6 meV per spin.", "All of one atom's couplings add up to: Cr +3.45 meV. In such a sum each counts as positive where it favours this order. In the model, parallel spins lie 3.1 meV per spin above this order, with the structure held.", "In the model this order is stable against every small turn, so no spiral, canting or other order lies lower.", "In a classical Monte Carlo (UppASD) it orders at 5.3 K, against 13 K in mean field. In one direction the order has next to no stiffness, so the Monte Carlo's figure depends much on the shape of the sample that was simulated, and isn't given as a value.", "The fit has strong couplings of opposite signs at about 5.4 Å. They may stand in for a longer bond that it lacks, in which case its ordering temperature and magnons may be far off."]}, "run_times": {"this_property": ["r²SCAN+U single point, 14 runs (spin-polarised): from 14 s (44 atoms, 24 k-points) to 76 s (88 atoms, 12 k-points) on 16 vCPUs, summing to 7.6 min.", "UppASD, classical Heisenberg Monte Carlo temperature scan with the model's ground state and spin waves (8 spins and 32 couplings per cell, supercells of some thousands of spins): 46 s on 16 vCPUs (AMD EPYC).", "Together these used 2.2 vCPU-hours."]}}